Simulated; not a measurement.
{"material": "amorphous SiO₂/largely crystalline HfO₂ with an oxide layer of 50% Na and 50% Tc, at 10.9×10¹⁴ cations/cm²", "family": "thinner and thicker dipole layers between amorphous silica and largely crystalline hafnia", "design": {"dopant": "Na", "codopant": "Tc", "share": 50, "cations": 12}, "added_cations_1e14_per_cm2": {"Na": 5.44, "Tc": 5.44}, "method": "Learned potentials made this structure. NEP89 quenched the two films, and PET-MAD relaxed them, and then, with every mass set to 25 u, melted the middle of the stack at 5000 K, held it at 3200 K for 4.5 ps, cooled it to 1400 K in 9 ps and then to 100 K, and relaxed it. r²SCAN at 500 eV (PAW, Γ point, dipole correction) then relaxed it for up to 12 steps, towards 0.12 eV/Å. Atoms tagged 0 stayed where the potentials put them, and those tagged 2 moved as one body. The undoped stacks' and crystalline oxides' values were calculated beforehand in the DFT code, with the same PAW files. A threshold shift is the vacuum step of a blank, which is the same stack with a layer of HfO₂, less this stack's. In trials with Tc alone, at eight cations a cell, no chain of bonds joined the silica to the hafnia in 8 of 11 cells. The shift of such a cell is that of two separate faces with the oxide between them, and not of a bonded gate stack. The blank's layer has as many cations as this one. What HSE06 adds to the blank is taken from a blank with eight. No cell was tested for whether bonds still join the silica to the hafnia.", "check_against_measurements": "At this dose the method failed its check. With La, Al and Y, mean shifts from the blank were 0.37 V off, where predicting no shift gives 0.29, though the three came out in the measured order. From the stack with no layer, which wasn't the check's zero, they were 0.20 V off. The measured values were interpolated or scaled from other doses, and the other elements and quantities are unchecked at this one. No measured shift was compared for Na. No measured shift was compared for Tc.", "limits": "There is no silicon channel, gate metal or fixed charge, and the layer was put at the interface by hand. The potentials have no explicit long-range electrostatics. PET-MAD's energies favour large dipoles more than r²SCAN's do, so it probably exaggerates differences between layers. The slab's free faces can set its gap. The melt's height is fixed by an assumed volume for each oxide, which the added thickness mostly repeats.", "note": "This is one small glass. Its step scatters from glass to glass by 0.6 to 1.2 V, depending on the layer, so only the mean of many is a prediction. A state's shares are as the DFT code divides it among the atoms, and another division would give other shares.", "zero_of_the_shifts": "The blank only adds HfO₂ to HfO₂, which should shift nothing, yet its vacuum step lies 0.41 ± 0.05 V from that of the stack with no layer, for an unknown cause. So the zero of these shifts is unsure by about that much, and those from the blank were mostly more negative than the measured ones.", "r2SCAN": {"vacuum_step_hafnia_less_silica_eV": 0.624, "slab_gap_eV": 1.833, "highest_filled_state_shares": {"O": 0.95, "Si": 0.0, "Hf": 0.05, "Na": 0.0, "Tc": 0.0}, "lowest_empty_state_shares": {"O": 0.5, "Si": 0.0, "Hf": 0.02, "Na": 0.0, "Tc": 0.48}, "threshold_shift_V": -2.669, "largest_force_left_eV_per_angstrom": 0.578, "dopants": {"Na": {"effective_coordination_number": 4.4, "oxygen_bond_angstrom": 2.379, "share_of_its_oxygens_on_Si": 0.33, "share_of_its_oxygens_on_Hf": 0.22}, "Tc": {"effective_coordination_number": 4.02, "oxygen_bond_angstrom": 1.722, "share_of_its_oxygens_on_Si": 0.0, "share_of_its_oxygens_on_Hf": 0.36}}, "Si_O_Si_bridges": 47, "oxygens_on_one_Si": 2, "O_O_bonds": 0}, "structure_from_the_learned_potentials": {"cell_angstrom": [10.5, 10.5, 32.0], "elements": "O O O O Si O O Si O O O Si O O Si O O Si O O O O O O O O O O Si O Si O Si O O Si O Si O O O O Si O Si O O Si O O Si Si Si O O Si O O O O O Si Si O Si Si O Si Si Si O O O O O O O O O O Hf Hf Hf Hf Hf O Hf O O Hf Hf O O O O O O O O Hf O O O Hf Hf O Hf O O Hf Hf O Hf O O Hf O O O O O O Hf O O Hf Hf Hf O O Hf Hf Hf O Hf O O O O O O O O O O O O Na O O O Na O O O O Tc O O O Tc Tc O O O Na O Na O Tc O O O Na Na Tc O O O Tc", "tags": "010000101011000010001100101101100111011101101010101010001111111000110110212121212221211122121222221122121221111222212111122112112111222211111221111111111111111111111111111111111111", "positions_angstrom": [[1.927, 1.31, 7.641], [8.467, 8.371, 12.199], [3.949, 4.829, 5.87], [0.362, 1.265, 5.52], [1.901, 1.433, 6.008], [4.692, 8.739, 5.385], [6.499, 4.996, 10.181], [2.369, 4.428, 5.999], [1.227, 1.405, 12.051], [0.579, 6.617, 7.443], [0.609, 6.582, 11.751], [4.986, 5.625, 12.635], [9.398, 4.539, 7.221], [5.057, 4.369, 8.07], [8.849, 8.543, 6.065], [2.846, 0.21, 5.493], [0.87, 9.186, 11.992], [0.757, 1.27, 8.757], [10.086, 7.746, 5.344], [2.122, 8.178, 5.864], [9.329, 0.371, 11.724], [8.797, 5.255, 11.459], [7.41, 8.107, 5.432], [7.438, 3.297, 8.446], [5.32, 2.731, 10.058], [5.612, 6.641, 6.679], [4.827, 7.859, 9.45], [2.391, 7.874, 10.305], [5.364, 5.053, 6.639], [0.575, 3.979, 11.868], [4.482, 2.783, 11.453], [6.166, 9.104, 7.504], [8.04, 3.655, 6.969], [2.949, 3.206, 11.051], [0.208, 5.176, 9.565], [8.773, 8.224, 9.246], [9.86, 1.13, 7.952], [0.394, 0.148, 11.443], [4.482, 1.233, 11.947], [0.834, 2.597, 9.683], [2.357, 2.89, 5.446], [8.13, 9.586, 9.821], [7.444, 6.028, 11.01], [6.804, 4.389, 6.158], [1.394, 2.771, 11.207], [1.598, 4.3, 7.455], [4.387, 9.014, 11.782], [5.981, 8.136, 6.196], [6.696, 10.404, 11.863], [1.528, 5.65, 5.245], [5.19, 10.402, 11.314], [9.491, 1.085, 6.365], [6.126, 3.824, 9.204], [8.904, 10.156, 5.914], [3.611, 9.394, 7.691], [0.962, 7.053, 5.926], [6.476, 6.278, 12.293], [10.308, 8.055, 9.758], [7.848, 7.014, 9.786], [0.836, 0.084, 9.853], [4.064, 6.251, 11.359], [8.146, 9.723, 11.482], [3.931, 7.763, 10.804], [8.875, 8.168, 7.639], [4.966, 9.235, 8.582], [0.256, 5.11, 7.958], [4.344, 6.099, 13.978], [10.364, 5.252, 11.182], [3.306, 9.262, 6.092], [0.896, 7.948, 10.92], [5.107, 10.417, 9.678], [8.444, 2.309, 6.145], [2.602, 6.492, 26.693], [3.783, 6.701, 17.707], [2.598, 1.242, 26.696], [2.539, 10.441, 23.131], [6.1, 8.932, 26.752], [6.336, 0.842, 19.719], [4.347, 1.282, 24.742], [9.896, 2.648, 22.586], [9.6, 5.121, 25.222], [4.35, 2.535, 26.326], [0.851, 7.784, 26.323], [10.248, 0.073, 19.325], [7.849, 7.785, 26.323], [1.593, 8.97, 15.616], [0.8, 6.157, 22.59], [4.032, 9.27, 16.856], [7.849, 1.285, 24.741], [0.85, 2.534, 26.324], [0.804, 1.341, 22.656], [2.601, 8.932, 26.755], [2.039, 7.656, 22.069], [0.852, 4.006, 24.935], [0.846, 1.283, 24.74], [2.6, 3.683, 26.753], [9.599, 6.489, 26.694], [7.847, 6.534, 24.739], [9.88, 5.565, 14.192], [2.659, 9.422, 21.4], [6.098, 6.491, 26.694], [9.6, 3.68, 26.747], [5.342, 8.577, 19.185], [2.602, 10.371, 25.227], [7.803, 1.933, 19.07], [6.1, 1.242, 26.696], [6.1, 5.121, 25.223], [9.288, 8.063, 15.811], [2.612, 8.796, 19.305], [7.95, 5.458, 22.423], [4.113, 1.641, 22.631], [7.85, 9.257, 24.936], [6.1, 10.371, 25.226], [9.601, 8.929, 26.747], [6.101, 3.683, 26.75], [5.917, 9.916, 21.028], [4.348, 6.532, 24.737], [7.624, 7.505, 18.067], [9.723, 5.055, 23.24], [5.99, 5.592, 23.01], [6.716, 2.079, 17.181], [4.35, 4.005, 24.936], [4.35, 7.783, 26.324], [7.563, 3.57, 21.83], [5.017, 3.095, 21.838], [7.85, 2.535, 26.324], [5.745, 4.41, 20.609], [8.253, 1.618, 22.532], [4.35, 9.255, 24.937], [7.505, 8.786, 20.949], [4.161, 6.598, 22.523], [8.538, 7.487, 19.996], [9.602, 10.37, 25.224], [0.854, 9.257, 24.937], [2.6, 5.12, 25.223], [7.85, 4.007, 24.935], [6.207, 0.466, 22.755], [0.943, 4.808, 20.966], [2.383, 2.512, 22.495], [4.514, 8.534, 21.877], [9.02, 0.842, 17.969], [9.6, 1.238, 26.696], [0.849, 6.532, 24.739], [2.62, 5.376, 23.128], [8.567, 5.113, 16.612], [4.387, 5.838, 20.777], [10.219, 5.932, 18.745], [2.918, 1.795, 19.337], [4.122, 1.818, 17.356], [8.849, 0.999, 20.628], [9.642, 3.265, 19.373], [8.159, 1.07, 15.756], [4.995, 3.967, 12.417], [7.311, 5.892, 20.573], [7.014, 9.555, 16.18], [1.248, 0.369, 17.808], [0.369, 4.48, 19.355], [2.481, 1.042, 15.297], [5.065, 4.218, 16.429], [6.721, 6.993, 15.422], [1.296, 0.096, 16.021], [5.27, 3.046, 17.633], [6.748, 3.686, 18.954], [8.638, 3.071, 14.722], [9.552, 6.843, 21.607], [3.094, 5.038, 9.487], [0.479, 3.832, 16.078], [10.006, 7.774, 13.675], [9.965, 8.717, 19.318], [3.93, 8.304, 18.25], [3.998, 0.441, 20.965], [1.703, 3.892, 18.496], [10.317, 0.497, 15.292], [4.819, 8.193, 14.599], [3.168, 5.233, 15.667], [7.69, 7.997, 16.385], [9.583, 0.145, 23.139], [4.398, 3.642, 19.107], [1.163, 0.324, 20.828], [9.508, 4.391, 15.39]]}, "structure_after_r2SCAN": {"cell_angstrom": [10.5, 10.5, 32.0], "elements": "O O O O Si O O Si O O O Si O O Si O O Si O O O O O O O O O O Si O Si O Si O O Si O Si O O O O Si O Si O O Si O O Si Si Si O O Si O O O O O Si Si O Si Si O Si Si Si O O O O O O O O O O Hf Hf Hf Hf Hf O Hf O O Hf Hf O O O O O O O O Hf O O O Hf Hf O Hf O O Hf Hf O Hf O O Hf O O O O O O Hf O O Hf Hf Hf O O Hf Hf Hf O Hf O O O O O O O O O O O O Na O O O Na O O O O Tc O O O Tc Tc O O O Na O Na O Tc O O O Na Na Tc O O O Tc", "tags": "010000101011000010001100101101100111011101101010101010001111111000110110212121212221211122121222221122121221111222212111122112112111222211111221111111111111111111111111111111111111", "positions_angstrom": [[1.927, 1.31, 7.641], [8.516, 8.418, 12.133], [3.949, 4.829, 5.87], [0.362, 1.265, 5.52], [1.901, 1.433, 6.008], [4.692, 8.739, 5.385], [6.482, 5.045, 10.128], [2.369, 4.428, 5.999], [1.287, 1.398, 12.034], [0.579, 6.617, 7.443], [0.564, 6.581, 11.752], [5.093, 5.629, 12.702], [9.398, 4.539, 7.221], [5.057, 4.369, 8.07], [8.849, 8.543, 6.065], [2.846, 0.21, 5.493], [0.896, 9.191, 11.983], [0.757, 1.27, 8.757], [10.086, 7.746, 5.344], [2.122, 8.178, 5.864], [9.371, 0.412, 11.668], [8.803, 5.186, 11.397], [7.41, 8.107, 5.432], [7.438, 3.297, 8.446], [5.347, 2.736, 10.058], [5.612, 6.641, 6.679], [4.819, 7.859, 9.458], [2.412, 7.807, 10.349], [5.364, 5.053, 6.639], [0.607, 3.975, 11.856], [4.514, 2.803, 11.459], [6.166, 9.104, 7.504], [8.04, 3.655, 6.969], [2.981, 3.224, 11.04], [0.235, 5.178, 9.559], [8.817, 8.234, 9.25], [9.86, 1.13, 7.952], [0.439, 0.152, 11.432], [4.511, 1.257, 11.94], [0.846, 2.594, 9.683], [2.357, 2.89, 5.446], [8.173, 9.61, 9.777], [7.471, 6.01, 10.976], [6.804, 4.389, 6.158], [1.433, 2.769, 11.204], [1.598, 4.3, 7.455], [4.398, 9.066, 11.755], [5.981, 8.136, 6.196], [6.733, 10.443, 11.796], [1.528, 5.65, 5.245], [5.21, 10.431, 11.299], [9.491, 1.085, 6.365], [6.127, 3.831, 9.2], [8.904, 10.156, 5.914], [3.611, 9.394, 7.691], [0.962, 7.053, 5.926], [6.566, 6.271, 12.283], [10.359, 8.068, 9.734], [7.901, 7.015, 9.779], [0.874, 0.078, 9.836], [4.126, 6.306, 11.484], [8.182, 9.775, 11.437], [3.963, 7.78, 10.85], [8.875, 8.168, 7.639], [4.966, 9.235, 8.582], [0.256, 5.11, 7.958], [4.589, 6.003, 14.118], [10.375, 5.231, 11.173], [3.306, 9.262, 6.092], [0.909, 7.942, 10.936], [5.116, 10.434, 9.654], [8.444, 2.309, 6.145], [3.54, 6.499, 26.824], [4.857, 6.808, 17.722], [3.535, 1.249, 26.827], [3.468, 10.479, 23.271], [7.037, 8.939, 26.882], [7.416, 0.906, 20.016], [5.284, 1.289, 24.872], [10.801, 2.652, 22.916], [10.538, 5.128, 25.352], [5.288, 2.542, 26.457], [1.789, 7.791, 26.454], [11.177, 0.14, 19.436], [8.786, 7.792, 26.454], [2.785, 8.673, 15.773], [1.765, 6.161, 22.702], [4.987, 9.446, 17.164], [8.787, 1.292, 24.872], [1.788, 2.541, 26.455], [1.701, 1.322, 22.787], [3.538, 8.939, 26.886], [2.991, 7.699, 22.301], [1.789, 4.013, 25.066], [1.784, 1.29, 24.87], [3.538, 3.69, 26.884], [10.536, 6.496, 26.824], [8.785, 6.541, 24.87], [9.973, 5.387, 14.153], [3.611, 9.439, 21.561], [7.036, 6.498, 26.824], [10.538, 3.687, 26.878], [6.368, 8.612, 19.375], [3.54, 10.378, 25.358], [8.779, 2.101, 19.28], [7.037, 1.249, 26.827], [7.037, 5.128, 25.353], [10.034, 7.712, 15.948], [3.593, 8.667, 19.5], [8.881, 5.426, 22.55], [5.042, 1.651, 22.781], [8.787, 9.264, 25.066], [7.038, 10.378, 25.357], [10.538, 8.936, 26.878], [7.038, 3.69, 26.881], [6.868, 9.941, 21.233], [5.285, 6.539, 24.867], [8.447, 7.153, 18.257], [10.679, 5.104, 23.348], [6.91, 5.566, 23.133], [7.591, 2.031, 17.44], [5.287, 4.012, 25.067], [5.287, 7.79, 26.454], [8.501, 3.554, 21.929], [5.91, 3.088, 21.907], [8.788, 2.542, 26.455], [6.613, 4.487, 20.741], [9.181, 1.631, 22.693], [5.288, 9.262, 25.068], [8.44, 8.791, 21.281], [5.079, 6.64, 22.689], [9.4, 7.529, 20.195], [10.539, 10.377, 25.355], [1.791, 9.264, 25.068], [3.538, 5.127, 25.354], [8.787, 4.014, 25.065], [7.106, 0.481, 22.965], [2.058, 5.013, 20.869], [3.29, 2.456, 22.4], [5.454, 8.558, 22.044], [10.139, 1.223, 18.144], [10.538, 1.245, 26.827], [1.786, 6.538, 24.87], [3.551, 5.358, 23.245], [9.901, 4.478, 16.806], [5.291, 5.936, 20.92], [11.009, 6.238, 18.891], [3.868, 2.233, 20.024], [4.975, 1.707, 17.863], [9.918, 1.133, 20.777], [10.458, 3.596, 19.66], [9.184, 0.994, 16.083], [5.06, 3.983, 12.396], [8.2, 5.926, 20.739], [8.196, 9.588, 16.832], [2.131, 0.054, 17.841], [1.192, 4.758, 19.37], [3.234, 0.867, 15.371], [5.816, 3.948, 16.506], [7.302, 7.265, 15.679], [2.198, -0.243, 16.095], [6.114, 2.969, 17.858], [7.6, 3.754, 19.076], [9.797, 2.648, 14.699], [10.537, 6.838, 21.657], [3.121, 5.129, 9.578], [1.677, 4.021, 15.254], [9.822, 7.586, 13.673], [10.514, 8.892, 19.24], [4.949, 8.339, 18.445], [4.955, 0.447, 21.116], [2.287, 4.172, 18.216], [11.164, -0.093, 15.375], [4.956, 7.867, 15.256], [3.788, 4.851, 15.852], [8.514, 7.919, 16.694], [10.511, 0.117, 23.248], [5.26, 3.846, 19.221], [2.089, 0.249, 20.947], [10.464, 4.138, 15.227]]}, "run_times": ["melt and quench of 2 cells with the learned potential PET-MAD, 64 runs (180 atoms): 3,535 to 6,091 s each on 4 vCPUs (AMD EPYC).", "r²SCAN relaxation, 128 runs (180 atoms): 208 to 1,401 s each on 16 vCPUs (AMD EPYC, Intel Xeon).", "HSE06 single point (180 atoms): 2,008 s on 16 vCPUs (AMD EPYC)."]}